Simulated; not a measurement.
{"formula": "K4CeAc3O8", "space_group": "R-3m", "property": "refractive index and optical absorption", "method": {"name": "r²SCAN+U by independent particles, moved to HSE06's gap, without excitons, local fields, phonons or spin–orbit coupling", "program": "dft", "known_error": "We have no test on magnets, and in our tests on 54 other crystals with direct gaps over 1.2 eV, it missed the refractive index measured below the gap by 3% on average."}, "notes": ["Spin–orbit coupling, which is left out, splits a partly filled f shell, and may change the gap and this spectrum markedly.", "The onsets share the error of HSE06's gap. We have no test on such magnets, and in our tests on 44 magnetic insulators of 3d metals HSE06 missed the measured gap by 0.7 eV on average.", "The remaining notes are on the crystal's structure and ground state.", "In our tests on UO₂, CeO₂ and CeF₃, the gap in r²SCAN+U was about 1 to 3 eV too narrow (against the measured gaps in Chen and Kaltsoyannis, J. Phys. Chem. C 126, 11426, 2022; Lukens et al., Chemical Science, 2023; and Itoh et al., Journal of Luminescence, 2009).", "r²SCAN+U can choose the wrong magnetic order, or give one to a crystal that really has none."], "caution": "Some of these results are doubtful; see the notes after them.", "structure": {"cell": {"a": 7.613, "c": 18.759}, "sites": [["K", "3a", 0, 0, 0], ["K", "9e", 0.5, 0, 0], ["Ce", "3b", 0, 0, 0.5], ["Ac", "9d", 0.5, 0, 0.5], ["O", "6c", 0, 0, 0.2328], ["O", "18h", 0.1619, 0.8381, 0.5651]], "relaxed_in": "r²SCAN+U (U = 1 eV on Ce)", "starting_structure": "a calculated one from the Alexandria database"}, "values": {"refractive_index_at_long_wavelengths": 1.81, "electronic_permittivity": 3.27, "refractive_index_at_589_nm": 1.84, "refractive_index_at_589_nm_by_polarisation": {"across c": 1.87, "along c": 1.78}, "birefringence_at_long_wavelengths": 0.076, "birefringence_at_589_nm": 0.082, "abbe_number": null, "onset_of_direct_absorption_at_1_per_μm_eV": 4.13, "onset_above_band_gap_eV": 1.46, "onset_of_direct_absorption_at_10_per_μm_eV": 5.93, "direct_absorption_at_589_nm_per_μm": 0, "efficiency_of_an_ideal_solar_cell_0.5_μm_thick_by_direct_absorption_percent": 1.9}, "ground_state": {"method": "r²SCAN+U", "program": "dft", "energy_above_hull_meV_per_atom": 7, "magnetic_order": "ferromagnetic", "kind_of_order_is_decided_in_this_method": false}, "notes_on_the_results": {"notes": ["Every transition is moved up by 1.35 eV, which makes the least direct gap 2.67 eV, as in HSE06. That is also its band gap. The calculated cell is nearly 4 copies of a smaller one, whose bands it folds together, so the least direct gap here may be an indirect gap of that smaller cell.", "The transition across r²SCAN+U's least direct gap, at Γ in this cell's folded zone, is forbidden or nearly so: its Kane energy 2|p|²/m is under 0.01 eV. The first transition at that point whose mean Kane energy is 1 eV or more lies 2.79 eV higher.", "Direct absorption that is under 1 per μm, but can still matter in a thick piece, begins at the least direct gap of 2.67 eV.", "Some polarisation reaches 1 per μm at 3.81 eV, and at 4.22 eV all of them do, a spread of 0.41 eV. By axis, it is first reached at 4.12 eV across c and 3.81 eV along c. In between, the strongest absorption falls back to 0.91 per μm, at 4.11 eV.", "Up to 10 eV, the mean ε₂, smoothed by 0.1 eV, has a peak of 3.6 at 8.0 eV.", "The mean index rises by 0.0236 from 656 to 486 nm, for an Abbe number of 35.6, which doesn't count, since the crystal absorbs at or near those wavelengths.", "Sunlight (AM1.5G) offers 4.3 mA/cm² above the band gap of 2.67 eV, of which a film 500 nm thick on a mirror, with no reflection at its front, absorbs 0.9. With only the radiative loss of a perfect absorber with that gap, a film's efficiency would be 1.9%. That is as uncertain as the absorption near the edge.", "The shift exceeds the gap that it corrects, so the strength of the absorption near the edge is uncertain. Where that absorption is strong, the index is uncertain too, even at long wavelengths. In a magnet one shift for all transitions is crude, and those within an ion's own shell, which colour many such crystals, are missing. r²SCAN+U misplaces the f levels of Ce, so the transitions from or to them are unreliable.", "The remaining notes are on the crystal's structure and ground state.", "The magnetic order is undecided, since the lowest states are too close to rank with confidence. The spins lie 7.6 Å or more apart and hardly couple, so they would be paramagnetic at all but the lowest temperatures."]}, "run_times": {"this_property": ["HSE06 single point with band energies (16 atoms, 3×3×3 k-mesh, bands at 3 k-points, spin-polarised): 4.6 min on 32 vCPUs (Intel Xeon).", "r²SCAN+U single point with independent-particle optics, 2 runs (16 atoms, 128 k-points, spin-polarised): 46 s (1 k-point for the optics, 71 empty bands) and 15 min (109 empty bands, k·p interpolation between the k-points) on 16 vCPUs (Intel Xeon).", "Together these used 6.7 vCPU-hours."]}}